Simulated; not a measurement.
{"formula": "Eu3NbO7", "space_group": "P-1", "property": "magnetic ground state among collinear orders", "method": {"name": "r²SCAN", "program": "dft", "known_error": "On compounds whose moments are Eu's in our tests, it told rightly whether a magnet has a net moment or is an antiferromagnet in 40 of 65, gave a net moment to 25 of the 51 antiferromagnets, and gave moments to all 6 that have no magnetic order. Its competing phases and elements may have used any of our builds. Put on one zero, their energies agreed within 0.13 meV per atom in nine of ten, but about one magnetic run in fifty ended in another state."}, "notes": ["The moments are spins alone, and a site's is that within a sphere whose radius is about 0.4 of its atom's shortest bond.", "A label such as Eu1 counts that element's sites, in the structure's order.", "r²SCAN puts Eu's filled 4f levels too high, which narrows the gap of a compound of divalent Eu or closes it, and its volume can be 5% too small. It also binds trivalent Eu too weakly, by about 0.6 eV for each Eu atom beyond its usual error, in our test against measurement.", "Beside the open 4f shell of trivalent Ce, Eu or Yb, the gap in r²SCAN usually opens at the 4f levels, and was 4 to 8 times too narrow in our tests on five oxides."], "caution": "Some of these results are doubtful; see the notes after them.", "structure": {"cell": {"a": 6.464, "b": 6.485, "c": 7.678, "alpha": 72.84, "beta": 89.9, "gamma": 82.62}, "sites": [["Eu", "2i", 0.2525, 0.4714, 0.3842], ["Eu", "2i", 0.2594, 0.4686, 0.8818], ["Eu", "2i", 0.4588, 0.9942, 0.2513], ["Nb", "1a", 0, 0, 0], ["Nb", "1b", 0, 0, 0.5], ["O", "2i", 0.0764, 0.6702, 0.6006], ["O", "2i", 0.0789, 0.6762, 0.0611], ["O", "2i", 0.0766, 0.9648, 0.2597], ["O", "2i", 0.2852, 0.0691, 0.5143], ["O", "2i", 0.2866, 0.0693, 0.9518], ["O", "2i", 0.4416, 0.3503, 0.1634], ["O", "2i", 0.4579, 0.3635, 0.659]], "relaxed_in": "r²SCAN", "starting_structure": "a guess, made by putting other elements into another crystal's structure, and relaxing or resizing it with learned potentials"}, "values": {"magnetic_order": "ferromagnetic", "kind_of_order_is_decided_in_this_method": true, "net_moment_μB_per_formula_unit": 18.0, "magnetisation_T": 1.38, "site_moments_μB": {"Eu1": 5.99, "Eu2": 5.99, "Eu3": 5.9, "O1": -0.07, "O2": -0.06, "O4": -0.04, "O5": -0.04, "O6": -0.14, "O7": -0.17}, "list_of_orders": [{"order": "parallel spins", "energy_meV_per_magnetic_atom": 0}, {"order": "spins opposed in none of the Eu2–Eu3 pairs at 3.61 Å, none of the Eu1–Eu3 pairs at 3.63 Å, all of the Eu1–Eu1 pairs at 3.74 Å and none of the Eu1–Eu3 pairs at 3.74 Å", "energy_meV_per_magnetic_atom": 2.0}, {"order": "spins opposed in none of the Eu2–Eu3 pairs at 3.61 Å, none of the Eu1–Eu3 pairs at 3.63 Å, all of the Eu1–Eu1 pairs at 3.74 Å and all of the Eu1–Eu3 pairs at 3.74 Å", "energy_meV_per_magnetic_atom": 3.4}, {"order": "spins opposed in all of the Eu2–Eu3 pairs at 3.61 Å, none of the Eu1–Eu3 pairs at 3.63 Å, none of the Eu1–Eu1 pairs at 3.74 Å and none of the Eu1–Eu3 pairs at 3.74 Å", "energy_meV_per_magnetic_atom": 4.0}]}, "ground_state": {"method": "r²SCAN", "program": "dft", "energy_above_hull_meV_per_atom": 0}, "notes_on_the_results": {"notes": ["By their coarse meshes of k-points, the list's energies can be several meV off.", "Its Eu has a moment of about 6 μB, which marks it as trivalent, or nearly so. The real trivalent ion has no moment in its ground state, since its orbital moment, which is left out here, cancels its spin. r²SCAN also puts its one empty majority-spin 4f level at or just above the Fermi level, which closes any real gap or makes it far too narrow.", "This is the lowest state found from 35 collinear starts. The list's distances and energies, per Eu, are from rougher runs with fewer k-points, on the structure relaxed from parallel spins. With the full k-points, and relaxed only where that promised a gain, the best other state lies 2.0 meV per Eu higher. The list leaves out further states, from +3.8 up."]}}